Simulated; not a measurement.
{"formula": "BiSnBS4", "space_group": "P2_1", "property": "Seebeck coefficient against doping and temperature", "of": {"carriers": "holes"}, "method": {"name": "Boltzmann equation at a constant relaxation time, on r²SCAN's bands with spin–orbit coupling and without rVV10", "program": "The DFT code and BoltzTraP2 26.3.1", "known_error": "In our only tests with gaps over 1 eV in r²SCAN, on three oxides and TiCoSb, whose gaps reach 2.2 eV, it fell short of all 14 measured coefficients, typically by a third. Our checks add no k-points between the lines that a note describes, so a value can occasionally be off by several times what they show, above all where many bands cross near an edge, as in a supercell."}, "notes": ["Each mass is that of one parabolic band with as many holes and the same conductivity or Seebeck coefficient.", "The values without an axis are for grains of all orientations side by side. In so low a symmetry the axes are the conductivity's principal ones, which are found anew at each doping and temperature.", "While one sign of carrier conducts, the coefficient depends on how the relaxation time changes with energy, and not on its length. The second set of values has scattering in proportion to the density of states, which in doped crystals missed measurements by more, nearly always falling short, and sometimes had the wrong sign.", "The highest power factor is sought among the dopings of 10¹⁷ to 10²¹ per cm³ that give the coefficient the carriers' own sign, and leave the Fermi level within 0.5 eV of the gap.", "Doping only moves the Fermi level in the static crystal's bands, which is crude at 10²¹ per cm³. Phonon drag and polarons are left out, and whether the crystal can be so doped or so heated isn't calculated.", "The remaining notes are on the crystal's structure and ground state.", "Without spin–orbit coupling, the gap in r²SCAN+rVV10 of a compound of Pb, Bi or Po can be far wider than the real one, as it is in PbTe and Bi₂Te₃.", "With spin–orbit coupling a gap in r²SCAN+rVV10 is usually too narrow, so it needn't be nearer the real one than the gap without."], "structure": {"cell": {"a": 5.979, "b": 6.267, "c": 9.124, "beta": 107.63}, "sites": [["Bi", "2a", 0.1919, 0, 0.355], ["Sn", "2a", 0.2301, 0.0724, 0.9426], ["B", "2a", 0.3468, 0.4963, 0.3032], ["S", "2a", 0.0651, 0.4929, 0.3398], ["S", "2a", 0.0967, 0.4801, 0.9218], ["S", "2a", 0.4931, 0.251, 0.2826], ["S", "2a", 0.5035, 0.7403, 0.2988]], "relaxed_in": "r²SCAN+rVV10", "starting_structure": "a guess, made by putting other elements into another crystal's structure, and relaxing or resizing it with learned potentials"}, "values": {"net_doping_per_cm3": [1e+18, 1e+19, 1e+20, 1e+21], "seebeck_coefficient_microvolt_per_K": {"300 K": [574, 376, 183, 37], "600 K": [644, 446, 249, 72], "900 K": [681, 485, 288, 102]}, "seebeck_coefficient_with_scattering_by_density_of_states_microvolt_per_K": {"300 K": [547, 349, 158, 31], "600 K": [621, 423, 228, 56], "900 K": [659, 462, 265, 76]}, "seebeck_coefficient_by_axis_microvolt_per_K": {"best conducting": {"300 K": [574, 376, 183, 38], "600 K": [646, 447, 251, 73], "900 K": [684, 487, 289, 103]}, "second": {"300 K": [583, 385, 192, 41], "600 K": [654, 455, 258, 74], "900 K": [684, 491, 293, 99]}, "third": {"300 K": [557, 358, 158, 5], "600 K": [605, 406, 207, 49], "900 K": [644, 451, 255, 114]}}, "conductivity_over_relaxation_time_1e18_per_ohm_m_s": {"300 K": [0.021, 0.21, 2.0, 17], "600 K": [0.019, 0.19, 1.9, 17], "900 K": [0.018, 0.18, 1.8, 16]}, "conductivity_over_relaxation_time_by_axis_1e18_per_ohm_m_s": {"best conducting": {"300 K": [0.042, 0.42, 4.2, 37], "600 K": [0.04, 0.4, 4.0, 36], "900 K": [0.038, 0.38, 3.8, 34]}, "second": {"300 K": [0.013, 0.13, 1.3, 13], "600 K": [0.013, 0.13, 1.3, 13], "900 K": [0.013, 0.13, 1.3, 12]}, "third": {"300 K": [0.0063, 0.063, 0.6, 2.1], "600 K": [0.0047, 0.047, 0.44, 2.1], "900 K": [0.0037, 0.037, 0.35, 2.3]}}, "undoped_seebeck_coefficient_microvolt_per_K": {"900 K": null}, "undoped_seebeck_coefficient_with_scattering_by_density_of_states_microvolt_per_K": {"900 K": 611}, "undoped_seebeck_coefficient_by_axis_microvolt_per_K": {"best conducting": {"900 K": 683}, "second": {"900 K": null}, "third": {"900 K": -366}}, "undoped_conductivity_over_relaxation_time_1e18_per_ohm_m_s": {"900 K": 0.0012}, "undoped_conductivity_over_relaxation_time_by_axis_1e18_per_ohm_m_s": {"best conducting": {"900 K": 0.0017}, "second": {"900 K": 0.0015}, "third": {"900 K": 0.00042}}, "undoped_carriers_of_each_sign_per_cm3": {"900 K": 3.8e+16}, "fermi_level_below_the_valence_band_top_eV": {"300 K": [-0.11, -0.05, 0.02, 0.2], "600 K": [-0.27, -0.15, -0.02, 0.2], "900 K": [-0.45, -0.27, -0.08, 0.18]}, "conductivity_mass_in_electron_masses": {"300 K": [1.4, 1.4, 1.4, 1.6], "600 K": [1.4, 1.4, 1.5, 1.7], "900 K": [1.5, 1.5, 1.6, 1.8]}, "seebeck_mass_in_electron_masses": {"300 K": [1.9, 1.9, 1.8, 1.2], "600 K": [1.6, 1.6, 1.6, 1.2], "900 K": [1.5, 1.5, 1.4, 1.2]}, "highest_power_factor_over_relaxation_time_1e10_W_per_m_K2_s": {"300 K": 6.9, "600 K": 14, "900 K": 21}, "doping_at_that_power_factor_per_cm3": {"300 K": 1e+20, "600 K": 3e+20, "900 K": 4e+20}, "seebeck_coefficient_at_that_power_factor_microvolt_per_K": {"300 K": 156, "600 K": 167, "900 K": 169}, "gap_of_these_bands_eV": 1.5}, "ground_state": {"method": "r²SCAN+rVV10", "program": "dft", "energy_above_hull_meV_per_atom": 0, "magnetic_order": "none"}, "notes_on_the_results": {"notes": ["The bands have a gap of 1.50 eV, against a gap of 1.69 eV without spin–orbit coupling.", "Within 0.3 eV of their top, the valence bands have maxima at the zone-boundary point k = (0.5, 0, −0.5) (one valley). Here k is in the reciprocal axes of the conventional cell. Valleys with a barrier of under 15 meV between them count as one. Where two bands cross, the interpolation can make the crossing look like a valley.", "The sums count the calculated bands' states within 1.2 eV of the band edges, with BoltzTraP2's limit on the Fermi function's argument (fd._FD_XMAX) set to 60. For the second set, our script finds the mean squared velocity at each energy in bins of 0.005 meV, on up to eight randomly shifted k-meshes.", "BoltzTraP2 interpolated the bands from 3,463 k-points that symmetry leaves distinct, and misses further points near the edges by about 1 meV. The crystal's lattice planes lie up to 8.7 Å apart, so each k-point near a band edge was put on a line of 16 across the zone, at right angles to those planes. As a check, the sums were repeated with lines of half as many, and with a Fourier series that is smoother from one line to the next, each time with other random shifts. That changes the given tables of Seebeck coefficients and conductivities by 4% or less, with a coefficient's size taken as at least 86 μV/K and at most 500. Any that it changes by over 5%, or doesn't give, is null, as is an axis's coefficient wherever its conductivity is. So is any mass or power factor that rests on one, or itself changes by over 10%, or whose best doping isn't settled.", "The undoped values hang on the gap, and the coefficient above all on the assumption that electrons and holes have the same relaxation time. At 900 K they hold only for a perfect crystal, since a real one's defects can outnumber so few carriers. At 300 and 600 K so few carriers cross the gap that they aren't given."]}, "run_times": {"this_property": ["r²SCAN single point, 2 runs (14 atoms): 10 s (30 k-points) and 26 s (120 k-points) on 4 vCPUs (AMD EPYC).", "r²SCAN single point with band energies (14 atoms, 30 k-points, bands at 100 k-points): 16 s on 16 vCPUs (AMD EPYC).", "r²SCAN single point with band energies, 2 runs (14 atoms, 30 k-points): 22 s (bands at 35 k-points) and 26 s (bands at 40 k-points) on 4 vCPUs (AMD EPYC).", "r²SCAN+SOC single point with band energies, 3 runs (14 atoms, 30 k-points): from 30 s (bands at 39 k-points) to 1.8 min (bands at 229 k-points) on 16 vCPUs (AMD EPYC), summing to 4.1 min.", "r²SCAN+SOC single point with band energies, 13 runs (14 atoms, 30 k-points): from 1.7 min to 9.1 min (both of those: bands at 233 k-points) on 16 vCPUs (Intel Xeon), summing to 45 min.", "BoltzTraP2, band interpolation and Boltzmann transport, 3 runs (14 atoms, 18 bands): from 44 s (1,739 irreducible k-points) to 2.0 min (3,463 irreducible k-points) on 4 vCPUs (AMD EPYC), summing to 4.3 min.", "BoltzTraP2, band interpolation and search for valleys (14 atoms, 18 bands, 438 irreducible k-points): 3 s on 4 vCPUs (AMD EPYC).", "Together these used 13 vCPU-hours."]}}